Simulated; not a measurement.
{"formula": "URhSb", "space_group": "F-43m", "property": "phonon-limited electrical resistivity", "method": {"name": "An attempt at harmonic phonons and their coupling to each spin's electrons by linear response in PBEsol, without spin–orbit coupling, and then at the Boltzmann equation with the spins held as they came out, whose result our own script scales to the converged plasma energies", "program": "dft"}, "notes": ["Magnons and disorder of the spins are left out. They add to the resistivity and mix the two spins' currents, the more so the nearer the ordering temperature is, which isn't calculated here. PBEsol treats the f electrons of U as ordinary band electrons, which is wrong where they are nearly localised. Spin–orbit coupling, which mixes the spins, is left out too, and may matter with U.", "These numbers are for spins that are held in order, which can itself make directions differ. If the real crystal orders only below 300 K, or not at all, then at 300 K its current isn't polarised, and any disordered moments may scatter more than the phonons do.", "It's in PBEsol since we don't run r²SCAN's linear response on magnets.", "The remaining notes are on the crystal's structure and ground state.", "A partly filled 5f shell has several states in r²SCAN, and a calculation can end in one that is up to 0.1 eV per atom above the lowest, with another gap and another ranking of the magnetic orders. In our tests, r²SCAN's volumes for metals with moments on uranium ran from 4% too small to 7% too large.", "DFT can miss strong correlation in the 5f bands of uranium, so the real states at the Fermi level may be quite different.", "r²SCAN can give a metal moments that are too large, or that the real one lacks, and can choose the wrong order."], "caution": "Some of these results are doubtful; see the notes after them.", "structure": {"cell": {"a": 6.568}, "sites": [["U", "4a", 0, 0, 0], ["Rh", "4c", 0.25, 0.25, 0.25], ["Sb", "4b", 0.5, 0.5, 0.5]], "relaxed_in": "r²SCAN", "starting_structure": "a calculated one from the Materials Project"}, "values": {"resistivity_300K_microohm_cm": null}, "ground_state": {"method": "r²SCAN", "program": "dft", "energy_above_hull_meV_per_atom": 0, "magnetic_order": "antiferromagnetic"}, "notes_on_the_results": {"notes": ["No value is given. It is a semimetal or a poor metal, with a plasma energy of 0.91 eV and 3.79 states per eV per atom in PBEsol for both spins together, whose few or slow carriers depend too much on the functional and the mesh.", "The run's numbers follow all the same. They may be far off.", "The DFT code relaxed the crystal again in PBEsol, starting from the ground state's magnetic order, where its volume is 4.6% smaller. The moments within its atoms' spheres are 14% below the ground state's. Linear response gave its harmonic phonons and their coupling to each spin's electrons, on a mesh that stands for a supercell 13 Å wide.", "With the spins held as they came out, the Boltzmann equation gives a perfect crystal 318 μΩ cm from phonons at 300 K, as the inverse of its mean conductivity. It is 251 in the plane of a and b, and 682 along c. The mean free path, weighted by the current, is 1.12 nm. That is so short that a real crystal's resistivity would begin to saturate.", "Carriers, in PBEsol: those of each spin have a plasma energy of 0.64 eV and 1.89 states per eV per atom, with λ = 0.26 and λ_tr = 0.28. λ_tr counts each collision by how much it turns the current.", "The two spins conduct alike along every direction, so the current isn't polarised.", "By Drude's formula, the resistivity is scaled from the plasma energies on the Fermi surface's mesh to the converged ones. On half as many points along each axis of that mesh, it differs by up to 16%. For a spin that carries much of the current, the density of states on the mesh for the Fermi surface is 14% above the converged one, so λ is probably about as much too high. The phonons' own mesh wasn't refined. The phonons were calculated directly at none of the wavevectors that would double the magnetic cell, so an instability there could be missed.", "The remaining notes are on the crystal's structure and ground state.", "The ground state's moments on uranium are the spins alone, without the orbital moments that spin–orbit coupling brings. The real moments on uranium, and their order, may be quite different, and in many such metals they vanish.", "In its magnetic order, a distortion strains the crystal by up to 0.6%, which is averaged out in the structure that is given.", "Spin–orbit coupling takes the ground state's density of states at the Fermi level from 0.23 to 0.00 per eV per atom."], "on_the_method": {"known_error": "It leaves out magnons and disorder of the spins, and in our tests it gave 0.24 to 0.79 times the measured resistivities of seven magnets that are ordered at 300 K, and Fe's current a polarisation of 21%, against 77% measured in a film (arXiv:2412.20531), but no crystal in those tests has f electrons among its bands. Those runs had passed the checks that this one failed."}}, "run_times": {"this_property": ["PBEsol single point, 2 runs (12 atoms, spin-polarised): 20 s (32 k-points) and 96 s (392 k-points) on 4 vCPUs (Intel Xeon).", "PBEsol relaxation (12 atoms, 147 k-points, spin-polarised, 6 steps): 39 s on 16 vCPUs (AMD EPYC).", "PBEsol DFPT electron–phonon coupling with its ground state and Boltzmann resistivity (12 atoms, 243 k-points, 9-point q-mesh, 4,608-point fine k- and q-mesh, spin-polarised): 3.8 h on 60 vCPUs (AMD EPYC).", "Together these used 226 vCPU-hours."]}}